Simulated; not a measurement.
{"formula": "WO2", "space_group": "P2_1/c", "property": "relaxed structure and ground state", "method": {"name": "PBE", "program": "VASP 6.6.1", "in_general": "The crystal is relaxed with density functional theory in VASP, a plane-wave PAW code, using PBE, a GGA functional, with spin. DFT starts from a learned potential's guess (PET-MAD or PET-OMat) where that lies near the starting structure, and from the starting structure too where the guess goes far. A few collinear magnetic orders are tried wherever a moment survives, and the relaxation keeps the starting symmetry unless such an order lowers it. All this is at 0 K, for perfectly ordered crystals, without zero-point energy, spin–orbit coupling, a Hubbard U or long-range dispersion forces. VASP gives the energies, forces and stresses, and our own optimiser moves the atoms and the cell, with the stress corrected for the finite cutoff."}, "structure": {"cell": {"a": 5.616, "b": 4.941, "c": 5.711, "beta": 120.79}, "sites": [["W", "4e", 0.23, 0.0062, 0.2164], ["O", "4e", 0.1122, 0.7211, 0.3791], ["O", "4e", 0.3912, 0.1999, 0.593]], "relaxed_in": "PBE", "starting_structure": "a guess that was made from an entry of the Crystallography Open Database, and that a learned potential may have relaxed", "before_relaxation": {"space_group": "P2_1/c", "cell": {"a": 5.564, "b": 4.899, "c": 5.664, "beta": 120.44}, "sites": [["W", "4e", 0.2309, 0.0088, 0.2162], ["O", "4e", 0.1138, 0.7212, 0.3793], ["O", "4e", 0.3901, 0.1981, 0.5916]]}}, "values": {"volume_Å3_per_atom": 11.34, "density_g_per_cm3": 10.53, "formation_energy_eV_per_atom": -1.904, "band_gap_eV": 0.0, "magnetic_order": "none"}, "notes_on_the_results": {"notes": ["Relaxed WO₂: space group P2_1/c, 12 atoms in the primitive cell, 11.34 Å³ per atom, 10.53 g/cm³", "Neighbours: W has 6 O at 1.98 to 2.09 Å and 1 W at 2.50 Å [WO₆ octahedron, angles 84 to 103°]. O1 has 3 W (1 at 1.98, 1 at 2.01 and 1 at 2.03 Å). O2 has 3 W (1 at 2.02 and 2 at 2.09 Å).", "Formation energy: −1.904 eV per atom, from bcc W (space group Im-3m) and O₂ molecules.", "Magnetism: no moments. No lower state came from starting with parallel or opposed spins.", "Band gap (PBE): none, so it is a metal. Its electrons could fill whole bands, but these overlap the next by at least 0.85 eV. The density of states at the Fermi level, averaged over about 0.1 eV, is 0.15 per eV per atom."]}, "run_times": {"this_calculation": ["The learned potential PET-MAD, first guess at the structure, which DFT may not use (12 atoms): 10 s on 4 vCPUs (Intel Xeon).", "VASP, PBE single point, 8 runs (12 atoms): from 26 s (32 k-points, spin-polarised, light settings) to 2.5 min (320 k-points) on 16 vCPUs, summing to 10 min.", "VASP, PBE single point, 2 runs (24 atoms, 48 k-points, spin-polarised, light settings): 1.7 to 6.4 min each on 32 vCPUs.", "The learned potential PET-OMat, finite-difference Hessian to precondition DFT's relaxation (12 atoms): 7 s on 4 vCPUs (Intel Xeon).", "VASP, PBE relaxation (12 atoms, 144 k-points, 5 steps): 5.1 min on 16 vCPUs (AMD EPYC).", "VASP, PBE single point with band energies (12 atoms, 320 k-points, bands at 266 k-points): 3.9 min on 16 vCPUs (AMD EPYC).", "Together these used 9.4 vCPU-hours."]}}